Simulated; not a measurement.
{"formula": "Rb3BiPu2O9", "space_group": "C2", "property": "magnetic ground state among collinear orders", "method": {"name": "r²SCAN+U (U = 1 eV on Pu)", "program": "dft", "known_error": "Our tests don't give its error for the magnetic order of a compound of Np or Pu, and it can choose the wrong order, or give one to a crystal that really has none."}, "notes": ["The moments are spins alone, and a site's is that within a sphere whose radius is about 0.4 of its atom's shortest bond.", "A label such as O5 counts that element's sites, in the structure's order.", "The values with spin–orbit coupling rest on a further run, with no atom moved and the spins started along c. All the others leave it out. A small change in an actinide's spin doesn't show that the coupling matters little.", "The moments on plutonium are the spins alone, without the orbital moment, which opposes the spin and is usually as large or larger. The real moments on plutonium, and their order, may be quite different, or they may vanish.", "The ground state's two gaps alone don't show whether spin–orbit coupling has inverted the bands.", "With spin–orbit coupling a gap in r²SCAN+U is usually too narrow, unless the bands are inverted, so it needn't be nearer the real one than the gap without."], "caution": "Some of these results are doubtful; see the notes after them.", "values": {"magnetic_order": "antiferromagnetic", "kind_of_order_is_decided_in_this_method": true, "net_moment_μB_per_formula_unit": 0.0, "site_moments_μB": {"Pu": [1.92, -1.92], "O5": [0.08, -0.08], "O3": [0.12, -0.12], "O4": [0.08, -0.08]}, "with_spin_orbit": {"sizes_of_spin_moments_μB": {"Pu": 1.73}}, "without_it_on_the_same_k_points": {"sizes_of_spin_moments_μB": {"Pu": 1.92}}, "list_of_orders": [{"order": "spins opposed in all of the Pu–Pu pairs at 4.29 Å, none at 4.37 Å and none at 6.27 Å", "energy_meV_per_magnetic_atom": -10.5}, {"order": "the ground state's order (spins opposed in all of the Pu–Pu pairs at 4.29 Å, all at 4.37 Å and half at 6.27 Å)", "energy_meV_per_magnetic_atom": -10.5}, {"order": "spins opposed in all of the Pu–Pu pairs at 4.29 Å, none at 4.37 Å and half at 6.27 Å", "energy_meV_per_magnetic_atom": -6.7}, {"order": "spins opposed in none of the Pu–Pu pairs at 4.29 Å, all at 4.37 Å and none at 6.27 Å", "energy_meV_per_magnetic_atom": -6.2}, {"order": "parallel spins", "energy_meV_per_magnetic_atom": 0}]}, "structure": {"cell": {"a": 10.682, "b": 6.266, "c": 7.613, "beta": 91.11}, "sites": [["Rb", "2a", 0, 0, 0], ["Rb", "4c", 0.1657, 0.5082, 0.6585], ["Bi", "2b", 0, 0.0323, 0.5], ["Pu", "4c", 0.1671, 0.4929, 0.1606], ["O", "2a", 0, 0.4933, 0], ["O", "4c", 0.0851, 0.2555, 0.3352], ["O", "4c", 0.0965, 0.71, 0.2919], ["O", "4c", 0.1741, 0.0054, 0.6888], ["O", "4c", 0.2418, 0.2732, 0.0201]], "relaxed_in": "r²SCAN+U (U = 1 eV on Pu)", "starting_structure": "a calculated one from the Alexandria database"}, "ground_state": {"method": "r²SCAN+U", "program": "dft", "energy_above_hull_meV_per_atom": 24}, "notes_on_the_results": {"notes": ["By their coarse meshes of k-points, the list's energies can be several meV off.", "The crystal's relaxation began in space group P-3m1 with 15 atoms in the primitive cell, and didn't keep that symmetry.", "Spins are opposed in all of the Pu–Pu pairs at 4.29 Å and in all at 4.37 Å. The spins form alternating (001) layers, 2.4 to 5.2 Å apart. The pairs that O bridges at over 140° are Pu–O–Pu at 4.29 Å (180°) and 4.37 Å (179°), all opposed.", "This is the lowest state found from 11 collinear starts. The list's distances and energies, per Pu, are from rougher runs with fewer k-points, on the structure relaxed from parallel spins. With the full k-points, and relaxed only where that promised a gain, this state lies 10.9 meV per Pu below parallel spins. Relaxing this order promised next to no gain, so its structure is the one to which the parallel start relaxed. The list leaves out further states, from −5.8 up.", "The electrons with a U may settle in several states, and this is the lowest that a search found in this cell. The orbitals with a U have less symmetry than the starting structure, and the atoms were free to follow. An order of f orbitals can distort a crystal far more here than it really does."]}}